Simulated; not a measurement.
{"material": "amorphous Zr₂Al₂O₇", "defect": "Si in place of Al", "method": "These results are calculated by density functional theory, in the hybrid HSE06 unless a key names another functional. The film is modelled by 6 periodic cells, with no surface, which were chosen from 8 for a low energy and a wide gap. First the learned potential PET-MAD-S 1.6 quenched them from the melt at about 60 K/ps, with springs to keep hot anions from pairing. r²SCAN then aged each by keeping whichever of over 100 local disturbances lowered it, and r²SCAN+rVV10 relaxed it to zero stress. Plain r²SCAN then relaxed its atoms once more. Each site is a random Al atom of a cell. The film only relaxes about the defect, and isn't melted or annealed with it, so an impurity that was there during growth may be bonded otherwise. Our plane-wave PAW DFT code relaxed each charge at fixed volume and spin, first in r²SCAN (500 eV) from distorted starts and from the neighbouring charges' structures, and then in HSE06 (450 eV) from the best of those, at Γ. Spin–orbit coupling and zero-point motion are left out. Charged cells have Kumagai and Oba's correction, and vertical levels that of Gake et al., both in our own code, with the film's dielectric constants from perturbation theory in r²SCAN, at Γ in one to three of its cells.", "known_error": "In our tests, mostly on vacancies, H and main-group guests in oxides and nitrides, a site's thermodynamic level in HSE06 moved by 0.05 eV in VASP at the same structures (root mean square), by 0.2 in a cell four times as large, and by 0.2 with 60% more starts, which moved a mean of six sites by 0.1. Most hardly moved, and a few by 1 eV or more. Those starts moved HSE06's vertical levels by 0.4 eV, and formation energies in both HSE06 and r²SCAN by 0.2, apart from two sites in Si₃N₄. Where we compared them, HSE06's gaps of such cells lay from about 1.5 eV under measured ones (SiO₂ and AlN) to about 1 over (Nb₂O₅), so whether a level near an edge is in a real film's gap isn't settled.", "check_against_measurements": "In HSE06, eleven vertical levels in amorphous oxides were 0.9 eV from measured absorption, photoemission and detrapping energies (root mean square), which misses our bar of 0.6, though an absorption also has the attraction that these leave out. The error in a change was 1.2 eV, against 2.1 for predicting none. HSE06's thermodynamic levels in two silicate glasses failed against redox potentials in melts: under 80% of pairs were in order, and changes were worse than predicting none. A melt compensates each charge and these cells don't, and the errors follow the defect's charge, by about 1 eV for each unit.", "definitions": "A level is the Fermi level at which two relaxed charges are equal in energy, whatever barrier lies between them. A vertical level keeps the atoms of its first charge, and has no attraction between electron and hole. Each method's edges are its own highest filled and lowest empty levels of the same cell with nothing added. They can be tail states, and they and the film's own traps can lie on the miscoordinated atoms that a fast quench leaves. U is the level at which a charge gains an electron less that at which it loses one. It is given only at sites where every carrier is on or beside the defect, and the spin on the Si changes in both steps with no bond between anions made or broken, so its mean needn't be the difference of the mean levels. A carrier counts as spread if under about half of it lies in a sphere of 15 atoms' volume. So small a cell can't hold a shallow, hydrogen-like state. A state with no unpaired electron is spin-restricted. Each method has its own state of each charge, which is the lowest that it found, except that one with a spread carrier has to be 0.7 eV lower to count, and one with a carrier trapped elsewhere 0.5 eV. Charges that weren't tried can be lower, as the film itself can trap further carriers. A bond is any contact within 0.45 Å of the covalent radii's sum that no third atom bridges at over 80°. Formation energies have the Fermi level at the method's own valence edge, and exchange atoms with Si and fcc Al. They leave out what the glass itself gained, where undoing the defect shows a gain. If the Si held all the change, its formal valence would be the charge plus 3.", "charges_tried": ["+1", "0", "−1"], "sites": 6, "levels": [{"charges": "+1/0", "above_valence_edge_in_hse06_ev": {"mean": 4.51, "standard_deviation": 0.16, "sites": 6}, "below_conduction_edge_in_hse06_ev": {"mean": 0.76, "standard_deviation": 0.12, "sites": 6}, "above_valence_edge_by_site_in_hse06_ev": [4.78, 4.59, 4.43, 4.47, 4.31, 4.48], "above_valence_edge_in_r2scan_ev": {"mean": 3.66, "standard_deviation": 0.11, "sites": 6}, "notes_on_hse06": ["At all 6 sites a carrier lies mainly on the film's atoms beyond the defect's first neighbours at charge 0, in a trap that the film has anyway or that the defect made."]}, {"charges": "0/−1", "above_valence_edge_in_hse06_ev": {"mean": 4.7, "standard_deviation": 0.35, "sites": 6}, "below_conduction_edge_in_hse06_ev": {"mean": 0.58, "standard_deviation": 0.48, "sites": 6}, "above_valence_edge_by_site_in_hse06_ev": [4.9, 4.09, 5.16, 4.67, 4.64, 4.73], "above_valence_edge_in_r2scan_ev": {"mean": 3.77, "standard_deviation": 0.31, "sites": 6}, "notes_on_hse06": ["At 3 of the 6 sites a carrier lies mainly on the film's atoms beyond the defect's first neighbours at charge 0, in a trap that the film has anyway or that the defect made.", "At 3 of the 6 sites a carrier lies mainly on the film's atoms beyond the defect's first neighbours at charge 0 and −1, in a trap that the film has anyway or that the defect made.", "At 1 of the 6 sites it lies above the conduction edge, so charge −1 is at best metastable."]}, {"charges": "+1/−1", "above_valence_edge_in_hse06_ev": {"mean": 4.6, "standard_deviation": 0.19, "sites": 6}, "below_conduction_edge_in_hse06_ev": {"mean": 0.67, "standard_deviation": 0.29, "sites": 6}, "above_valence_edge_by_site_in_hse06_ev": [4.84, 4.34, 4.79, 4.57, 4.47, 4.6], "above_valence_edge_where_all_carriers_are_on_or_beside_the_defect_in_hse06_ev": {"mean": 4.66, "standard_deviation": 0.28, "sites": 3}, "above_valence_edge_in_r2scan_ev": {"mean": 3.72, "standard_deviation": 0.17, "sites": 6}, "notes_on_hse06": ["At 3 of the 6 sites a carrier lies mainly on the film's atoms beyond the defect's first neighbours at charge −1, in a trap that the film has anyway or that the defect made."]}], "vertical_levels": [{"from_charge": "−1", "to_charge": "0", "above_valence_edge_in_hse06_ev": {"mean": 1.7, "standard_deviation": 0.62, "sites": 3}, "below_conduction_edge_in_hse06_ev": {"mean": 3.65, "standard_deviation": 0.82, "sites": 3}, "above_valence_edge_by_site_in_hse06_ev": [1.76, 1.06, 2.29, null, null, null], "notes_on_hse06": ["At 3 of the 6 sites there is no value, as a carrier lay away from the defect, the orbital nearest the gap wasn't the defect's, the changed state wasn't found on it, or a calculation failed. The mean leaves such sites out."]}], "states_in_hse06": [{"charge": "+1", "sites_where_it_is_the_lowest_of_the_charges_tried_somewhere_in_the_gap": 6, "sites_by_unpaired_electrons": {"0": 6}, "bonds_of_the_added_Si": {"O": {"mean_number": 4.3, "mean_length_angstrom": 1.67}}, "formation_energy_in_r2scan_ev": {"mean": -1.7, "standard_deviation": 0.45, "sites": 6}}, {"charge": "0", "sites_by_where_its_carriers_lie": {"some trapped elsewhere in the film": 6}, "sites_where_it_is_the_lowest_of_the_charges_tried_somewhere_in_the_gap": 5, "sites_by_unpaired_electrons": {"1": 6}, "sites_by_element_with_most_spin": {"Zr": 6}, "spin_on_the_added_Si_where_the_state_has_unpaired_electrons": {"mean": 0.0, "standard_deviation": 0.0, "sites": 6}, "bonds_of_the_added_Si": {"O": {"mean_number": 4.3, "mean_length_angstrom": 1.66}}, "formation_energy_in_r2scan_ev": {"mean": 1.96, "standard_deviation": 0.4, "sites": 6}}, {"charge": "−1", "sites_by_where_its_carriers_lie": {"on or beside the defect": 3, "some trapped elsewhere in the film": 3}, "sites_where_it_is_the_lowest_of_the_charges_tried_somewhere_in_the_gap": 5, "sites_by_unpaired_electrons": {"0": 4, "2": 2}, "sites_by_element_with_most_spin": {"Zr": 2}, "the_guests_spin_and_bonds_are_of": "the 3 of these sites with no carrier elsewhere", "bonds_of_the_added_Si": {"O": {"mean_number": 3.3, "mean_length_angstrom": 1.72}, "Al": {"mean_number": 0.7, "mean_length_angstrom": 2.5}, "Zr": {"mean_number": 0.3, "mean_length_angstrom": 2.79}}, "formation_energy_in_r2scan_ev": {"mean": 5.74, "standard_deviation": 0.54, "sites": 6}}], "film": {"cells": 6, "atoms_in_a_cell": {"Al": 20, "O": 70, "Zr": 20}, "atoms_of_all_its_cells_by_number_of_bonds_in_r2scan": {"Al": {"4": 47, "5": 56, "6": 17}, "O": {"2": 7, "3": 295, "4": 111, "5": 7}, "Zr": {"5": 6, "6": 38, "7": 58, "8": 18}}, "density_in_r2scan_rvv10_g_per_cm3": 4.6, "static_dielectric_constant_in_r2scan": 15.85, "electronic_dielectric_constant_in_r2scan": 3.96, "gap_in_hse06_ev": 5.27, "gap_in_r2scan_ev": 4.08, "cells_found_to_trap_one_hole_stably_with_nothing_added_in_hse06": "6 of 6", "level_of_that_hole_above_valence_edge_in_hse06_ev": {"mean": 0.92, "standard_deviation": 0.11, "sites": 6}, "cells_found_to_trap_one_electron_stably_with_nothing_added_in_hse06": "6 of 6", "level_of_that_electron_above_valence_edge_in_hse06_ev": {"mean": 4.69, "standard_deviation": 0.18, "sites": 6}}, "run_times": ["a batch of r²SCAN relaxations in our DFT code, 80 runs (110 atoms): 10 to 786 s each on 16 vCPUs (AMD EPYC).", "a batch of HSE06 relaxations in our DFT code, 32 runs (110 atoms): 34 to 541 s each on 16 vCPUs (AMD EPYC).", "a batch of HSE06 single points in our DFT code, 3 runs (110 atoms): 51 to 71 s each on 16 vCPUs (AMD EPYC)."]}